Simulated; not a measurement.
{"formula": "Cu4CoS4", "space_group": "I-42m", "property": "electric field gradients and quadrupole couplings", "method": {"name": "r²SCAN", "program": "dft", "known_error": "In our tests on 74 crystals, none a known magnet or with a U, 83 quadrupole couplings lay typically 10% from the measured ones, but small ones can be far off, and in four salts with nearly degenerate d orbitals Fe's Mössbauer splittings were mostly 1.6 to 3 times too large."}, "notes": ["The gradients are for atoms at rest. Vzz is the tensor's principal value of largest size. A coupling is the size of eQVzz/h, for the isotope's tabulated quadrupole moment Q (Stone, IAEA, INDC(NDS)-0833, 2021). A site's number counts its element's sites in the structure's order.", "The remaining notes are on the crystal's structure and ground state.", "r²SCAN can give a metal moments that are too large, or that the real one lacks, and can choose the wrong order."], "caution": "Some of these results are doubtful; see the notes after them.", "structure": {"cell": {"a": 5.27, "c": 10.622}, "sites": [["Cu", "4c", 0, 0.5, 0], ["Cu", "4e", 0, 0, 0.2486], ["Co", "2a", 0, 0, 0], ["S", "8i", 0.2494, 0.2494, 0.1246]], "relaxed_in": "r²SCAN", "starting_structure": "a calculated one from the Alexandria database"}, "values": {"sites": {"Cu1": {"Vzz_1e21_V_per_m2": -1.26, "asymmetry": 0.36, "isotope": "63Cu", "quadrupole_coupling_size_MHz": 6.7, "highest_NQR_line_MHz": 3.42}, "Cu2": {"Vzz_1e21_V_per_m2": -0.77, "asymmetry": 0.78, "Vzz_axis": "at 62° to its shortest bond (to S)", "isotope": "63Cu", "quadrupole_coupling_size_MHz": 4.08, "highest_NQR_line_MHz": 2.24}, "Co": {"Vzz_1e21_V_per_m2": -0.85, "asymmetry": 0.36, "isotope": "59Co", "quadrupole_coupling_size_MHz": 8.62, "highest_NQR_line_MHz": 1.82}, "S": {"Vzz_1e21_V_per_m2": 4.13, "asymmetry": 0.16, "isotope": "33S", "quadrupole_coupling_size_MHz": 6.93, "highest_NQR_line_MHz": 3.48}}}, "ground_state": {"method": "r²SCAN", "program": "dft", "energy_above_hull_meV_per_atom": 36, "magnetic_order": "antiferromagnetic"}, "notes_on_the_results": {"notes": ["By Löwdin's projections, Cu1's d orbitals hold 9.68 electrons, and dxy + dx²−y² − (dxz + dyz)/2 − dz² is −0.02, with z along the axis of Vzz; Cu2's d orbitals hold 9.69 electrons, and dxy + dx²−y² − (dxz + dyz)/2 − dz² is −0.03, with z along the axis of Vzz. These counts move charge from anions to cations, so they compare only between sites with like neighbours, and to about 0.03 electron. A positive imbalance makes Vzz more positive, but uneven p orbitals, which aren't counted, often outweigh it.", "At Co and S, a coarser mesh of k-points may change the gradient by up to a quarter, or by 0.04 × 10²¹ V/m² where it is small.", "The gradients are those of the magnetic state, whose order, uneven filling of the orbitals or slight distortion can give a site a gradient or an asymmetry that the structure's symmetry forbids. Where it makes a site's atoms differ, the largest is given. Vzz runs from −1.26 to +0.55 at Cu1 and from +3.68 to +4.13 at S. An NQR line leaves out the hyperfine field of that order, which would split it.", "The remaining notes are on the crystal's structure and ground state.", "In its magnetic order, a distortion strains the crystal by up to 0.4% and shifts atoms by up to 0.01 Å, which is averaged out in the structure that is given.", "The ground state's bands, in r²SCAN, touch or overlap only slightly, and that functional can close a real gap."]}, "run_times": {"this_property": ["r²SCAN single point with electric field gradients, 2 runs (18 atoms, spin-polarised): 2.9 min (375 k-points) and 5.2 min (720 k-points) on 16 vCPUs (AMD EPYC).", "r²SCAN single point (18 atoms, 300 k-points, spin-polarised): 3.2 min on 16 vCPUs (AMD EPYC).", "Together these used 3.0 vCPU-hours."]}}